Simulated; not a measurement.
{"formula": "SnP2Se3S3", "space_group": "R3", "property": "one free layer's structure and bands, and the energy to peel it off the crystal", "method": {"name": "r²SCAN+rVV10, with HSE06 for the gap that is marked so", "program": "dft", "known_error": "In our tests its exfoliation energies lay within the wide scatter of measurements for three crystals and 35% under the one measurement for a fourth, the gaps of 11 monolayers were on average a fifth narrower than tunnelling spectra give on a substrate (which itself narrows them), and the ionisation energies of three dichalcogenides were within 0.15 eV of the usual values on a substrate, so that with the narrow gaps their affinities came out 0.4 to 0.6 eV too large, while wide-gap BN's ionisation energy was 1.5 eV too small. Those tests were all without HSE06."}, "notes": ["A layer's two faces differ, and the crystal's layers all point one way, so the free layer's energy includes that of the field across it, which the crystal lacks.", "The layer is polar, so its ionisation energies and affinities are for its lower face and then its upper one, by the heights in its structure.", "The layer's other figures leave out spin–orbit coupling.", "The shortest contact between the crystal's layers is Se–S.", "The layer was relaxed with about 14 Å of vacuum between its images, keeping its symmetry, and wasn't tested for distortions or unstable vibrations. Its cell is converged to about 0.3% by its stress, with any steps made between relaxations in fixed cells.", "The space group and the ground state are the bulk crystal's, as are the sizes of the errors in the later notes, though their warnings about the method hold for the layer too."], "caution": "Some of these results are doubtful; see the notes after them.", "structure": {"free_layer": {"layer_group_in_its_standard_setting": "p3", "cell": {"a": 6.214, "b": 6.214, "gamma": 120.0}, "columns": ["element", "x", "y", "height_Å"], "atoms": [["Sn", 0.0, 0.0, -0.061], ["P", 0.3333, 0.6667, -1.121], ["P", 0.3333, 0.6667, 1.104], ["Se", 0.336, 0.006, 1.692], ["Se", 0.67, 0.664, 1.692], ["Se", 0.994, 0.3301, 1.692], ["S", 0.0313, 0.6895, -1.692], ["S", 0.3105, 0.3418, -1.692], ["S", 0.6582, 0.9687, -1.692]], "relaxed_in": "r²SCAN+rVV10"}, "bulk_crystal": {"cell": {"a": 6.201, "c": 19.851}, "sites": [["Sn", "3a", 0, 0, 0], ["P", "3a", 0, 0, 0.2784], ["P", "3a", 0, 0, 0.3908], ["Se", "9b", 0.002, 0.3275, 0.7542], ["S", "9b", 0.0284, 0.6873, 0.917]], "relaxed_in": "r²SCAN+rVV10", "starting_structure": "a calculated one, made by putting other elements into a structure from the Materials Project or the Crystallography Open Database and relaxing it with the learned potential PET-OMat"}}, "values": {"exfoliation_energy_meV_per_Å2": 16.1, "exfoliation_energy_meV_per_atom": 60, "layer_band_gap_eV": 1.19, "layer_gap_is_direct": null, "layer_least_direct_gap_eV": 1.27, "layer_least_direct_gap_at": "K", "layer_band_gap_hse06_eV": 1.69, "layer_band_gap_with_spin_orbit_eV": 1.19, "layer_ionisation_energy_eV": [6.2, 5.92], "layer_electron_affinity_eV": [5.01, 4.73], "layer_step_in_vacuum_level_eV": 0.28, "layer_magnetic_order": "none", "layer_thickness_between_outermost_nuclei_Å": 3.38, "layer_strain_when_freed_percent": 0.2, "layer_spacing_in_the_crystal_Å": 6.62, "shortest_contact_between_layers_Å": 3.74}, "ground_state": {"method": "r²SCAN+rVV10", "program": "dft", "energy_above_hull_meV_per_atom": 8, "magnetic_order": "none"}, "notes_on_the_results": {"notes": ["The layer's gap comes out indirect, with its valence top at K and its conduction bottom at Γ, but by under 0.1 eV, too little for the method to settle.", "In HSE06, by the DFT code, at the same positions and without spin–orbit coupling or a dipole correction, the layer's gap is 1.69 eV, indirect by 0.11 eV. The crystal's gap in HSE06 is 1.52 eV.", "In the DFT code's r²SCAN+rVV10, with no dipole correction, the layer's gap is 1.19 eV with spin–orbit coupling and 1.19 eV without.", "The remaining notes are on the crystal's structure and ground state.", "At its size, the gap in r²SCAN+rVV10 is typically 20 to 40% too narrow, by our tests, and can be under half the real one."]}, "run_times": {"this_property": ["r²SCAN+rVV10 single point, 10 runs (9 atoms): from 9 s to 18 s (both of those: 4×4×4 k-mesh) on 4 vCPUs (AMD EPYC), summing to 2.0 min.", "r²SCAN+rVV10 relaxation in a fixed cell, 3 runs (9 atoms, 16 k-points, cell with vacuum, 6 steps): 17 to 27 s each on 4 vCPUs (AMD EPYC), summing to 62 s.", "r²SCAN+rVV10 single point with band energies, 4 runs (9 atoms, 16 k-points, cell with vacuum): from 23 s to 26 s (both of those: bands at 17 k-points) on 4 vCPUs (AMD EPYC), summing to 99 s.", "HSE06 single point with band energies (9 atoms, 36 k-points, bands at 4 k-points, cell with vacuum): 34 s on 32 vCPUs (AMD EPYC).", "HSE06 single point with band energies (9 atoms, 81 k-points, bands at 4 k-points): 38 s on 16 vCPUs (AMD EPYC).", "r²SCAN+rVV10+SOC single point with band energies (9 atoms, 12 k-points, bands at 9 k-points, cell with vacuum): 18 s on 16 vCPUs (AMD EPYC).", "Together these used 52 vCPU-minutes."]}}